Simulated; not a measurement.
{"formula": "KCoMnCl5", "space_group": "C2/c", "property": "relaxed structure and formation energy", "method": {"name": "r²SCAN+U+rVV10 (U = 2.3 eV on Co and 1.7 eV on Mn)", "program": "dft", "known_error": "On oxides and halides with a U in our tests, it missed measured formation enthalpies by 0.03 eV per atom and volumes by 2% on average. Its competing phases and elements may have used any of our builds. Put on one zero, their energies agreed within 0.13 meV per atom in nine of ten, but about one magnetic run in fifty ended in another state."}, "notes": ["A learned potential took the relaxation's first steps, and DFT finished it. No distortion of lower symmetry was looked for, except any that an order of spins or orbitals brings, so the crystal may be unstable against one.", "The hull is built from a list of measured and predicted phases of these elements, in the same method. Most of those were relaxed by a learned potential and then loosely by DFT, which in a few left the potential's cell as it was.", "The energies of the metals with a U, and of O₂, F₂ and Cl₂, each have a shift that is fitted to measured formation enthalpies.", "A label such as Cl1 counts that element's sites, in the structure's order.", "The formation energy is relative to bcc K, Co's fitted energy, Mn's fitted energy and Cl₂'s fitted energy.", "Our list of phases has no other structure of this formula, so none was compared.", "A non-collinear magnetic order, of which none was calculated, may be lower.", "Its gap is called direct or indirect in the zone of the magnetic cell, which is twice as large as the crystal's primitive cell and folds its bands.", "In our tests on five chlorides and bromides, the gap in r²SCAN with a U was up to 1.5 eV too narrow.", "r²SCAN+U+rVV10 can choose the wrong magnetic order, or give one to a crystal that really has none."], "caution": "Some of these results are doubtful; see the notes after them.", "values": {"formation_energy_eV_per_atom": -1.562, "energy_above_hull_meV_per_atom": 35, "band_gap_eV": 3.17, "gap_is_direct": false, "least_direct_gap_eV": 3.19, "density_g_per_cm3": 2.69, "volume_Å3_per_atom": 25.44, "magnetic_order": "antiferromagnetic", "kind_of_order_is_decided_in_this_method": true, "net_moment_μB_per_formula_unit": 0.0, "dimensions_of_bonding": 3, "is_polar": false, "nearest_neighbours_Å": {"Co–Cl": 2.27, "Mn–Cl": 2.43, "K–Cl": 3.06}, "neighbours": {"K": "9 Cl at 3.06 to 3.78 Å", "Co": "4 Cl (2 at 2.27 and 2 at 2.29 Å) [CoCl₄ tetrahedron, angles 102 to 115°]", "Mn": "6 Cl (2 at 2.43, 2 at 2.58 and 2 at 2.64 Å) [MnCl₆ octahedron, angles 84 to 96°]", "Cl1": "2 Mn at 2.43 Å (138° apart) and 1 K at 3.07 Å", "Cl2": "1 Co at 2.27 Å, 1 Mn at 2.58 Å (Co–Cl–Mn 122°) and 2 K at 3.06 and 3.46 Å", "Cl3": "1 Co at 2.29 Å, 1 Mn at 2.64 Å (Co–Cl–Mn 133°) and 2 K at 3.17 and 3.78 Å"}, "shortest_distances_of_other_pairs_Å": {"K–Co": 3.85}, "lowest_mixture_of_other_formulas": [{"formula": "KMnCl3", "space_group": "Pnma", "share_of_atoms": 0.625, "formation_energy_eV_per_atom": -1.919, "structure_is_from": "the Materials Project"}, {"formula": "CoCl2", "space_group": "R-3m", "share_of_atoms": 0.375, "formation_energy_eV_per_atom": -1.06, "structure_is_from": "the Materials Project"}], "energy_above_that_mixture_meV_per_atom": 35}, "structure": {"cell": {"a": 8.495, "b": 11.391, "c": 9.063, "beta": 111.8}, "sites": [["K", "4e", 0, 0.3467, 0.25], ["Co", "4e", 0, 0.6847, 0.25], ["Mn", "4a", 0, 0, 0], ["Cl", "4e", 0, 0.0772, 0.25], ["Cl", "8f", 0.1188, 0.2037, 0.6113], ["Cl", "8f", 0.1868, 0.4297, 0.9448]], "relaxed_in": "r²SCAN+U+rVV10 (U = 2.3 eV on Co and 1.7 eV on Mn)", "before_relaxation": {"source": "a calculated one from the Alexandria database", "space_group": "C2/c", "cell": {"a": 8.699, "b": 11.529, "c": 9.208, "beta": 112.72}, "sites": [["K", "4e", 0, 0.3421, 0.25], ["Co", "4e", 0, 0.686, 0.25], ["Mn", "4a", 0, 0, 0], ["Cl", "4e", 0, 0.07, 0.25], ["Cl", "8f", 0.1105, 0.2033, 0.6103], ["Cl", "8f", 0.1885, 0.4301, 0.9328]]}}, "notes_on_the_results": {"notes": ["Through its 4 Cl, Co shares corners with 4 Mn. Through its 6 Cl, Mn shares corners with 4 Co and 2 Mn (Mn–Cl–Mn 138°). That count leaves out K.", "In rougher runs, whose k-points may differ, another magnetic order lies only 0.8 meV per Co or Mn atom above the one that is given, and has a gap in r²SCAN+U+rVV10 that is about 0.4 eV narrower.", "Occupations of the d shells' natural orbitals, out of 1 for each spin, with U = 2.3 eV on Co and 1.7 eV on Mn: Co, majority 1.00 × 5 and minority 0.99 × 2, 0.12, 0.11, 0.10; Mn, majority 1.00 × 3, 0.99 × 2 and minority 0.11, 0.08, 0.03 × 2, 0.02.", "The electrons with a U may settle in several states, and this is the lowest that a search found in this cell."]}, "run_times": {"relaxation_and_ground_state": ["The learned potential PET-OMat, first guess at the structure, which DFT may not use (16 atoms): 7 s on 4 vCPUs (Intel Xeon).", "r²SCAN+U+rVV10 single point, 6 runs (16 atoms, 24 k-points, spin-polarised): from 23 s to 35 s on 4 vCPUs (Intel Xeon), summing to 2.6 min.", "r²SCAN+U+rVV10 single point, 13 runs (spin-polarised): from 8 s (16 atoms, 24 k-points, light settings) to 60 s (32 atoms, 12 k-points, light settings) on 16 vCPUs (Intel Xeon), summing to 4.7 min.", "r²SCAN+U+rVV10 search for the lowest filling of the orbitals (16 atoms, 9 k-points, spin-polarised, light settings): 2.4 min on 4 vCPUs (Intel Xeon).", "r²SCAN+U+rVV10 search for the lowest filling of the orbitals (32 atoms, 4 k-points, spin-polarised, light settings): 18 s on 16 vCPUs (Intel Xeon).", "r²SCAN+U+rVV10 relaxation (16 atoms, 24 k-points, spin-polarised, 5 steps): 14 s on 16 vCPUs (Intel Xeon).", "r²SCAN+U+rVV10 single point with band energies, 2 runs (32 atoms, 64 k-points, spin-polarised): 61 s (bands at 30 k-points) and 2.3 min (bands at 68 k-points) on 16 vCPUs (Intel Xeon).", "Together these used 2.6 vCPU-hours."]}}